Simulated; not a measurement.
{"material": "Hf0.5Zr0.5O2 with Pb on 9.38% of the cation sites and compensating vacancies on 4.69% of the O sites, stress-free", "wanted": "its permittivity, stiffness and piezoelectric constants", "series": ["Hf0.5Zr0.5O2 with 3 X on cation sites and 3 anion vacancies, in a cell of 32 formula units, stress-free: the element X changes", "Hf0.5Zr0.5O2 with n Pb on cation sites and n anion vacancies, in a cell of 32 formula units, stress-free: the number n changes", "Fluorite oxides with 3 Pb on cation sites and 3 anion vacancies, in a cell of 32 formula units, stress-free: the host changes"], "method": "Plane-wave PAW DFT in our DFT code, at 0 K, in a neutral periodic cell of 32 formula units, Zr15Hf14Pb3O61, with a smooth cutoff centred at 570 eV (510 in HSE06). Structures were searched with the learned potential PET-MAD, and relaxed on the forces of r²SCAN+rVV10. The cations are in one fixed quasi-random arrangement. Vacancies and guest anions are on the lowest sites that a search of each stress-free phase found. The search for the tetragonal phase leans against forms in which Hf and Zr lose their eighth bond, so such a form can lie lower. The cell's edges are relaxed and its angles held, but for the monoclinic one. Values in r²SCAN, PBEsol, LDA and HSE06 are each relaxed again in that functional, on its own lattice. Gaps are between the last filled and the first empty level on four k-points that include Γ, after a search for lower electronic states. Optical permittivities and Born charges are by perturbation theory, on k-points that our DFT code refines. The ions' harmonic response, the stiffness and the Berry phases are by finite differences on the k-point (¼, ¼, ¼), and in HSE06 on those four points.", "definitions": "Permittivities are relative and at fixed strain, stiffnesses are at fixed field, and piezoelectric constants are the proper ones. All are those of one domain, with no part from moving walls, hopping defects or a change of phase. Axes 1, 2 and 3 are x, y and z, which lie along or near each cell's a, b and c. In the polar phase a is the long axis, and c points along the polarisation as counted from the fluorite structure. The tetragonal phase has a cell like the fluorite's, and its fourfold axis is that of its largest shift, which is usually a. d33f is along c, with the plane across it clamped. A mean is a third of the trace. The effective polar frequency is that at which one vibration with all the Born charges' strength would give the ions' part of the permittivity. The shifts are means along axis 3, for a field or a strain along it, and linearity is tested only there. Coordinations are Hoppe's effective ones.", "known_errors": ["Mean errors of r²SCAN+rVV10 against measurements at room temperature, with marks that were set beforehand: monoclinic and polar fluorites' static permittivity, 17% on 4 values (mark 25%); bulk yttria-stabilised zirconia's static permittivity, 21% on 4 values (mark 20%) and 44% on 1 change with doping, which misses; doped tetragonal and cubic films' static permittivity, 41% on 6 values (mark 25%), which misses; yttria-stabilised zirconia's optical permittivity, 9% on 1 value (mark 10%).", "For HfO2 and its alloys alone, the sizes were off by these amounts: static permittivity −31 to +145% (8 values).", "For ZrO2 and its alloys alone, the sizes were off by these amounts: static permittivity −11 to +27% (6 values); optical permittivity +9% (1 value).", "Laboratories differ by up to about half on these permittivities. Stiffnesses, piezoelectric constants, strained films and uncompensated vacancies weren't checked against measurements.", "Against denser k-meshes, in one or two doped cells, the semilocal permittivities, stiffnesses and e33 moved by 0.2% at most, and the shears' e by under 2%, but the one k-point splits tetragonal HfO2's two equal principal values by up to 6%.", "In 16 polar cells VASP, along our DFT code's patterns of shifts, differed on average by 2.9% in the ions' part of ε33, 3.7% in e33 and 0.6% in C33.", "In 3 doped hafnias, the standard deviation between two or three quasi-random arrangements was 0 to 2% in the monoclinic phase's mean static permittivity, 1 to 5% in the polar one's, 18 to 39% in the tetragonal one's and 7 to 43% in e33.", "In 5 doped zirconias, the standard deviation between two or three quasi-random arrangements was 0 to 1% in the monoclinic phase's mean static permittivity, 1 to 10% in the polar one's, 2 to 7% in the tetragonal one's and 3 to 32% in e33."], "doubts": ["Some of these results are doubtful; see the notes after them."], "phases": {"polar orthorhombic (Pca2₁)": {"mean_static_permittivity": {"r²SCAN+rVV10": 25.3, "r²SCAN": 26.8, "PBEsol": 27.2, "LDA": 25.3, "HSE06": 26.5}, "static_permittivity_11_22_33": {"r²SCAN+rVV10": [22.3, 24.4, 29.1], "r²SCAN": [22.9, 25.8, 31.8], "PBEsol": [23.7, 26.4, 31.6], "LDA": [22.3, 24.6, 29.0], "HSE06": [22.6, 25.2, 31.6]}, "mean_optical_permittivity": {"r²SCAN+rVV10": 5.06, "r²SCAN": 5.01, "PBEsol": 5.51, "LDA": 5.54, "HSE06": 4.67}, "e33_C_per_m2": {"r²SCAN+rVV10": -1.53, "r²SCAN": -1.64, "PBEsol": -1.69, "LDA": -1.76, "HSE06": -1.67}, "e31_C_per_m2": {"r²SCAN+rVV10": -1.7, "r²SCAN": -1.93, "PBEsol": -1.65, "LDA": -1.23, "HSE06": -1.88}, "e32_C_per_m2": {"r²SCAN+rVV10": -2.2, "r²SCAN": -2.45, "PBEsol": -2.32, "LDA": -2.17, "HSE06": -2.48}, "e15_C_per_m2": {"r²SCAN+rVV10": -0.29, "r²SCAN": -0.38, "PBEsol": -0.28, "LDA": -0.16, "HSE06": -0.48}, "e24_C_per_m2": {"r²SCAN+rVV10": 0.58, "r²SCAN": 0.55, "PBEsol": 0.61, "LDA": 0.67, "HSE06": 0.45}, "d33_pm_per_V": {"r²SCAN+rVV10": -2.3, "r²SCAN": -2.4, "PBEsol": -3.1, "LDA": -3.8, "HSE06": -2.7}, "d31_pm_per_V": {"r²SCAN+rVV10": -2.8, "r²SCAN": -3.7, "PBEsol": -2.4, "LDA": -0.2, "HSE06": -3.6}, "d32_pm_per_V": {"r²SCAN+rVV10": -5.7, "r²SCAN": -6.4, "PBEsol": -6.5, "LDA": -6.1, "HSE06": -6.4}, "d15_pm_per_V": {"r²SCAN+rVV10": -4.0, "r²SCAN": -6.4, "PBEsol": -4.5, "LDA": -2.2, "HSE06": -9.3}, "d24_pm_per_V": {"r²SCAN+rVV10": 7.6, "r²SCAN": 7.5, "PBEsol": 8.7, "LDA": 9.0, "HSE06": 6.1}, "d33f_pm_per_V": {"r²SCAN+rVV10": -4.79, "r²SCAN": -5.22, "PBEsol": -5.67, "LDA": -5.66, "HSE06": -5.36}, "C11_C22_C33_GPa": {"r²SCAN+rVV10": [314, 297, 318], "r²SCAN": [290, 292, 314], "PBEsol": [297, 281, 299], "LDA": [336, 297, 312], "HSE06": [277, 297, 316]}, "C23_C13_C12_GPa": {"r²SCAN+rVV10": [95, 90, 108], "r²SCAN": [91, 82, 100], "PBEsol": [88, 89, 106], "LDA": [95, 105, 124], "HSE06": [89, 77, 98]}, "C44_C55_C66_GPa": {"r²SCAN+rVV10": [78, 72, 92], "r²SCAN": [76, 63, 86], "PBEsol": [72, 65, 85], "LDA": [77, 75, 93], "HSE06": [78, 56, 84]}, "Hill_bulk_and_shear_moduli_GPa": {"r²SCAN+rVV10": [168, 89], "r²SCAN": [160, 85], "PBEsol": [160, 83], "LDA": [176, 89], "HSE06": [157, 83]}, "gap_eV": {"r²SCAN+rVV10": 3.27, "r²SCAN": 3.32, "PBEsol": 2.82, "LDA": 2.78, "HSE06": 4.07}, "lattice_constants_A": {"r²SCAN+rVV10": [5.3, 5.033, 5.127], "r²SCAN": [5.319, 5.051, 5.145], "PBEsol": [5.291, 5.032, 5.124], "LDA": [5.242, 4.989, 5.078], "HSE06": [5.313, 5.05, 5.141]}, "what_explains_them_in_r²SCAN+rVV10": {"volume_per_cation_site_A3": 34.19, "density_g_per_cm3": 8.295, "by_element": {"Pb": {"coordination": 5.6, "bond_A": 2.426, "bader_charge_e": 1.36, "mean_born_charge_e": 3.38, "shift_against_O_pm_per_MV_per_cm": 1.44, "shift_against_O_pm_per_percent_of_strain": -2.79}, "Hf": {"coordination": 6.4, "bond_A": 2.115, "bader_charge_e": 2.71, "mean_born_charge_e": 5.23, "shift_against_O_pm_per_MV_per_cm": 0.98, "shift_against_O_pm_per_percent_of_strain": -1.1}, "Zr": {"coordination": 6.4, "bond_A": 2.138, "bader_charge_e": 2.68, "mean_born_charge_e": 5.34, "shift_against_O_pm_per_MV_per_cm": 1.05, "shift_against_O_pm_per_percent_of_strain": -1.18}, "O": {"coordination": 3.2, "bond_A": 2.132, "bader_charge_e": -1.35, "mean_born_charge_e": -2.68}}, "largest_shear_stress_that_the_held_shape_leaves_GPa": 0.4, "anions'_mean_polar_shift_A": 0.275, "vacancies'_and_guest_anions'_sites": [{"what": "anion vacancy", "bonded_sites": ["Hf", "Pb", "Zr"], "nearest_dopant_A": 2.0, "nearest_vacancy_A": 2.8}, {"what": "anion vacancy", "bonded_sites": ["Hf", "Hf", "Pb"], "nearest_dopant_A": 2.0, "nearest_vacancy_A": 2.8}, {"what": "anion vacancy", "bonded_sites": ["Hf", "Pb", "Zr"], "nearest_dopant_A": 2.0, "nearest_vacancy_A": 7.0}], "effective_polar_frequency_per_cm": 286, "ions'_part_of_the_permittivity_33": {"linear": 24.1, "between fields of ±1 MV/cm": 24.2}, "with_the_ions_clamped": {"e33_C_per_m2": 0.63, "C33_GPa": 398}, "ions'_part_of_e33_C_per_m2": {"linear": -2.15, "between strains of ±0.5%": -2.16}}}, "tetragonal (P4₂/nmc)": {"mean_static_permittivity": {"r²SCAN+rVV10": 28.5, "r²SCAN": 29.4, "PBEsol": 30.2, "LDA": 29.4, "HSE06": 28.6}, "static_permittivity's_principal_values": {"r²SCAN+rVV10": [24.4, 29.4, 31.8], "r²SCAN": [24.6, 30.7, 32.8], "PBEsol": [26.1, 31.0, 33.5], "LDA": [25.5, 29.5, 33.1], "HSE06": [24.1, 29.3, 32.4]}, "mean_optical_permittivity": {"r²SCAN+rVV10": 5.02, "r²SCAN": 4.99, "PBEsol": 5.48, "LDA": 5.49, "HSE06": 4.66}, "Hill_bulk_and_shear_moduli_GPa": {"r²SCAN+rVV10": [195, 75]}, "gap_eV": {"r²SCAN+rVV10": 3.53, "r²SCAN": 3.57, "PBEsol": 3.14, "LDA": 3.09, "HSE06": 4.38}, "lattice_constants_A": {"r²SCAN+rVV10": [5.206, 5.145, 5.104], "r²SCAN": [5.227, 5.159, 5.116], "PBEsol": [5.196, 5.139, 5.099], "LDA": [5.143, 5.096, 5.06], "HSE06": [5.218, 5.153, 5.11]}, "share_of_Hf_and_Zr_with_eight_bonds_of_those_that_vacancies_allow": {"r²SCAN+rVV10": 0.39, "r²SCAN": 0.33, "PBEsol": 0.39, "LDA": 0.39, "HSE06": 0.33}, "what_explains_them_in_r²SCAN+rVV10": {"volume_per_cation_site_A3": 34.18, "density_g_per_cm3": 8.297, "by_element": {"Pb": {"coordination": 6.0, "bond_A": 2.471, "bader_charge_e": 1.4, "mean_born_charge_e": 3.4, "shift_against_O_pm_per_MV_per_cm": 1.17}, "Hf": {"coordination": 6.4, "bond_A": 2.119, "bader_charge_e": 2.72, "mean_born_charge_e": 5.29, "shift_against_O_pm_per_MV_per_cm": 0.89}, "Zr": {"coordination": 6.7, "bond_A": 2.153, "bader_charge_e": 2.69, "mean_born_charge_e": 5.35, "shift_against_O_pm_per_MV_per_cm": 1.07}, "O": {"coordination": 3.3, "bond_A": 2.144, "bader_charge_e": -1.35, "mean_born_charge_e": -2.7}}, "largest_shear_stress_that_the_held_shape_leaves_GPa": 0.9, "anions'_mean_tetragonal_shift_along_a_b_c_A": [0.23, 0.06, 0.04], "vacancies'_and_guest_anions'_sites": [{"what": "anion vacancy", "bonded_sites": ["Hf", "Pb", "Zr", "Zr"], "nearest_dopant_A": 2.1, "nearest_vacancy_A": 4.5}, {"what": "anion vacancy", "bonded_sites": ["Hf", "Hf", "Pb", "Pb"], "nearest_dopant_A": 2.1, "nearest_vacancy_A": 3.3}, {"what": "anion vacancy", "bonded_sites": ["Hf", "Hf", "Hf", "Zr"], "nearest_dopant_A": 4.1, "nearest_vacancy_A": 3.3}], "effective_polar_frequency_per_cm": 265, "ions'_part_of_the_permittivity_33": {"linear": 24.7, "between fields of ±1 MV/cm": 24.8}}}, "monoclinic (P2₁/c)": {"mean_static_permittivity": {"r²SCAN+rVV10": 23.3, "r²SCAN": 21.8, "PBEsol": 22.1, "LDA": 23.0, "HSE06": 21.0}, "static_permittivity's_principal_values": {"r²SCAN+rVV10": [19.9, 24.0, 26.2], "r²SCAN": [19.1, 22.0, 24.3], "PBEsol": [19.5, 22.3, 24.4], "LDA": [19.8, 24.2, 24.9], "HSE06": [18.5, 21.1, 23.4]}, "mean_optical_permittivity": {"r²SCAN+rVV10": 4.88, "r²SCAN": 4.84, "PBEsol": 5.29, "LDA": 5.32, "HSE06": 4.52}, "Hill_bulk_and_shear_moduli_GPa": {"r²SCAN+rVV10": [163, 69]}, "gap_eV": {"r²SCAN+rVV10": 3.32, "r²SCAN": 3.2, "PBEsol": 2.72, "LDA": 2.85, "HSE06": 3.87}, "lattice_constants_A": {"r²SCAN+rVV10": [5.322, 5.164, 5.172], "r²SCAN": [5.358, 5.184, 5.189], "PBEsol": [5.332, 5.164, 5.179], "LDA": [5.264, 5.119, 5.131], "HSE06": [5.355, 5.184, 5.18]}, "what_explains_them_in_r²SCAN+rVV10": {"angles_deg": [90.0, 90.0, 97.3], "volume_per_cation_site_A3": 35.24, "density_g_per_cm3": 8.046, "by_element": {"Pb": {"coordination": 5.2, "bond_A": 2.417, "bader_charge_e": 1.38, "mean_born_charge_e": 3.31, "shift_against_O_pm_per_MV_per_cm": 0.91}, "Hf": {"coordination": 6.3, "bond_A": 2.112, "bader_charge_e": 2.71, "mean_born_charge_e": 5.19, "shift_against_O_pm_per_MV_per_cm": 0.72}, "Zr": {"coordination": 6.4, "bond_A": 2.134, "bader_charge_e": 2.68, "mean_born_charge_e": 5.29, "shift_against_O_pm_per_MV_per_cm": 0.76}, "O": {"coordination": 3.2, "bond_A": 2.131, "bader_charge_e": -1.35, "mean_born_charge_e": -2.66}}, "largest_shear_stress_that_the_held_shape_leaves_GPa": 0.6, "vacancies'_and_guest_anions'_sites": [{"what": "anion vacancy", "bonded_sites": ["Hf", "Pb", "Zr"], "nearest_dopant_A": 2.1, "nearest_vacancy_A": 3.0}, {"what": "anion vacancy", "bonded_sites": ["Hf", "Pb", "Zr"], "nearest_dopant_A": 2.0, "nearest_vacancy_A": 4.8}, {"what": "anion vacancy", "bonded_sites": ["Hf", "Hf", "Pb", "Pb"], "nearest_dopant_A": 2.2, "nearest_vacancy_A": 3.0}], "effective_polar_frequency_per_cm": 295, "ions'_part_of_the_permittivity_33": {"linear": 18.5, "between fields of ±1 MV/cm": 18.5}}}}, "changes": {"from": "Hf0.5Zr0.5O2, stress-free", "the polar phase's mean static permittivity": {"r²SCAN+rVV10": 2.4, "r²SCAN": 3.2, "PBEsol": 3.0, "LDA": 2.6, "HSE06": 3.8, "methods_agree_on_the_sign": "yes"}, "the polar phase's e33, in C/m²": {"r²SCAN+rVV10": -0.01, "r²SCAN": -0.27, "PBEsol": -0.25, "LDA": -0.15, "HSE06": -0.32, "methods_agree_on_the_sign": "too close to tell"}, "the polar phase's d33 with its plane clamped, in pm/V": {"r²SCAN+rVV10": -0.91, "r²SCAN": -1.74, "PBEsol": -1.85, "LDA": -1.5, "HSE06": -2.04, "methods_agree_on_the_sign": "yes"}, "the tetragonal phase's mean static permittivity": {"r²SCAN+rVV10": -31.7, "r²SCAN": -47.9, "PBEsol": -33.2, "LDA": -16.8, "HSE06": -34.3, "methods_agree_on_the_sign": "yes"}, "the monoclinic phase's mean static permittivity": {"r²SCAN+rVV10": 4.8, "r²SCAN": 3.0, "PBEsol": 2.7, "LDA": 4.5, "HSE06": 2.9, "methods_agree_on_the_sign": "yes"}}, "r²SCAN+rVV10_structure_of_the_polar_phase": {"cell_A": [[10.6, 0.0, 0.0], [0.0, 10.065, 0.0], [0.0, 0.0, 10.254]], "fractional_positions": {"Pb": "0.0054 0.0268 0.0032; 0.7490 0.5116 0.7541; 0.5010 0.5137 0.5014", "Hf": "0.9863 0.9887 0.5008; 0.0199 0.7534 0.2466; 0.9802 0.4889 0.5013; 0.0103 0.2589 0.7457; 0.7490 0.7595 0.4825; 0.7352 0.2510 0.5033; 0.4920 0.7683 0.7604; 0.5166 0.7569 0.2411; 0.4874 0.4875 0.0043; 0.5149 0.2506 0.7486; 0.2648 0.9846 0.2518; 0.2302 0.7498 0.9992; 0.2263 0.7542 0.4985; 0.2490 0.2615 0.9899", "Zr": "0.0134 0.7545 0.7515; 0.9835 0.4797 0.9982; 0.0134 0.2617 0.2673; 0.7622 0.9819 0.7425; 0.7664 0.9942 0.2504; 0.7457 0.7637 0.0144; 0.7674 0.4845 0.2528; 0.7291 0.2544 0.9994; 0.4833 0.9924 0.0004; 0.4790 0.9847 0.4940; 0.5144 0.2588 0.2553; 0.2561 0.9901 0.7503; 0.2648 0.4879 0.7454; 0.2657 0.4875 0.2442; 0.2380 0.2582 0.5009", "O": "0.8487 0.8332 0.8589; 0.8862 0.8466 0.6157; 0.8729 0.8541 0.3687; 0.8863 0.8476 0.1251; 0.9507 0.5826 0.8238; 0.8043 0.5820 0.5400; 0.9345 0.5843 0.3157; 0.8156 0.5821 0.0632; 0.8732 0.3334 0.8821; 0.8852 0.3523 0.6233; 0.8686 0.3482 0.3805; 0.8859 0.3483 0.1317; 0.9267 0.0792 0.7908; 0.8116 0.0738 0.5587; 0.9348 0.0880 0.3197; 0.8026 0.0909 0.0793; 0.6090 0.8727 0.8780; 0.6320 0.8313 0.6288; 0.6158 0.8858 0.3785; 0.6348 0.8931 0.1285; 0.6814 0.6575 0.3122; 0.5717 0.6593 0.0582; 0.6006 0.3708 0.8869; 0.6385 0.3599 0.6339; 0.6271 0.3826 0.3742; 0.6325 0.3926 0.1282; 0.6742 0.1364 0.8339; 0.5734 0.1261 0.5878; 0.6759 0.1498 0.3293; 0.5568 0.1542 0.0806; 0.3583 0.8544 0.8760; 0.3803 0.8522 0.6240; 0.3646 0.8434 0.3726; 0.3882 0.8550 0.1214; 0.4564 0.5854 0.8125; 0.3057 0.5958 0.5784; 0.4316 0.5854 0.2830; 0.3137 0.5785 0.0547; 0.3668 0.3587 0.8727; 0.3787 0.3413 0.6279; 0.3641 0.3551 0.3707; 0.3856 0.3495 0.1212; 0.4220 0.0884 0.8270; 0.3122 0.0840 0.5697; 0.4282 0.0859 0.3245; 0.3001 0.0860 0.0713; 0.1141 0.8827 0.8762; 0.1313 0.8911 0.6241; 0.1149 0.8912 0.3757; 0.1465 0.8725 0.1351; 0.1905 0.6570 0.8188; 0.0598 0.6567 0.5682; 0.1829 0.6520 0.3245; 0.0726 0.6413 0.0777; 0.1200 0.3869 0.8756; 0.1315 0.3913 0.6262; 0.1156 0.3948 0.3785; 0.1328 0.3574 0.1224; 0.1729 0.1521 0.8288; 0.0657 0.1584 0.5663; 0.1794 0.1531 0.3162"}}, "notes_on_the_results": {"doubts": ["In every method the tetragonal cell has distorted with the cell's own period, and only 33 to 39% of the Hf and Zr that could have eight bonds keep them. That can halve its permittivity."]}, "run_times": ["one phase's search with PET-MAD, and its r²SCAN+rVV10 relaxations in our DFT code, 6 runs (93 atoms): 732 to 6,721 s each on 8 vCPUs (AMD EPYC).", "r²SCAN+rVV10 relaxations and responses to fields and strains, for 3 phases, in our DFT code (93 atoms): 4,392 s on 16 vCPUs (AMD EPYC).", "the phases relaxed again in r²SCAN, in our DFT code, with steps from PET-MAD (93 atoms): 293 s on 8 vCPUs (AMD EPYC).", "r²SCAN relaxations and responses to fields and strains, for 3 phases, in our DFT code (93 atoms): 2,211 s on 16 vCPUs (AMD EPYC).", "the phases relaxed again in PBEsol, in our DFT code, with steps from PET-MAD (93 atoms): 163 s on 8 vCPUs (AMD EPYC).", "PBEsol relaxations and responses to fields and strains, for 3 phases, in our DFT code (93 atoms): 1,913 s on 16 vCPUs (AMD EPYC).", "the phases relaxed again in LDA, in our DFT code, with steps from PET-MAD (93 atoms): 184 s on 8 vCPUs (AMD EPYC).", "LDA relaxations and responses to fields and strains, for 3 phases, in our DFT code (93 atoms): 1,257 s on 16 vCPUs (AMD EPYC).", "HSE06 relaxations and responses to fields and strains, for 3 phases, in our DFT code (93 atoms): 493 s on one H200."]}